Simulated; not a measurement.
{"formula": "Li2GeF6", "space_group": "P4_2/mnm", "property": "point defect", "of": {"defect": "Ge on Li's site"}, "method": {"name": "r²SCAN supercell at one k-point, searched from several starting structures in PBEsol, relaxed in VASP, given its energies by single points in our DFT code, corrected for its size, and set against HSE06's band edges", "program": "VASP 6.6.1 for the supercells' structures, with our DFT code for their energies, our DFT code for the band edges and the permittivity, and pydefect 0.10.1 for the correction", "known_error": "This sort of defect wasn't checked systematically, but donors' levels deeper than 0.1 eV were 0.4 eV from measured ones on average, and anion vacancies' 0.6 eV; formation energies were 0.5 eV off for Schottky and Frenkel pairs, nearly all in halides, and a like calculation of neutral oxygen vacancies was 0.8 eV off. All those tests but the oxygen vacancies' had VASP's energies for the supercells, and not our DFT code's. The cells weren't relaxed again in our DFT code, which would usually change the energies only slightly."}, "notes": ["Charges from +3 to −1 were calculated, in a supercell of 90 atoms whose images lie 9.9 Å apart. There, at one mean-value k-point, away from Γ, VASP relaxed 20 defect structures with PBEsol, and then, with r²SCAN, the best at each charge that the defect held. A relaxation stops, often at its first step in the second functional, once it is predicted to gain under 4 meV more in the first or 8 meV in the second, and that gain is counted. One that runs out of steps may have up to 50 meV left. The size correction (after Kumagai and Oba) uses a static permittivity of 5.6 to 6.3 by axis.", "The remaining notes are on the crystal's structure and ground state.", "The gap of a halide in r²SCAN is typically 25 to 35% too narrow, by our tests."], "caution": "Some of these results are doubtful; see the notes after them.", "structure": {"cell": {"a": 4.558, "c": 8.756}, "sites": [["Li", "4e", 0, 0, 0.3384], ["Ge", "2a", 0, 0, 0], ["F", "4f", 0.2805, 0.2805, 0], ["F", "8j", 0.3096, 0.3096, 0.3493]], "relaxed_in": "r²SCAN", "starting_structure": "a calculated one from the Materials Project"}, "values": {"host_band_gap_eV": 8.81, "stable_charges": [3, 1], "further_charges_may_be_stable": true, "transition_levels": [{"charges": "+3/+1", "above_valence_band_eV": 3.61, "below_conduction_band_eV": 5.2}], "formation_energy_with_fermi_level_at_valence_band_top_eV": {"+3": -10.83, "+2": -6.64, "+1": -3.61}, "formation_energy_with_fermi_level_in_mid_gap_eV": 0.8, "growth_for_these_energies": {"favours_the_defect": "most", "chemical_potentials_from_elements_at_0_K_eV": {"Ge": 0.0, "Li": -3.51}, "in_equilibrium_with": ["elemental Ge", "solid Ge₅F₁₂ from the Materials Project"]}, "opposite_growth": {"chemical_potentials_from_elements_at_0_K_eV": {"Ge": -9.67, "Li": -5.25}, "in_equilibrium_with": ["F₂ gas at 1000 K and 1 bar", "solid LiF from the Materials Project"], "adds_to_formation_energy_eV": 7.93}}, "ground_state": {"method": "r²SCAN", "program": "our DFT code", "energy_above_hull_meV_per_atom": 0, "magnetic_order": "none"}, "notes_on_the_results": {"notes": ["Aligned by the mean electrostatic potential, HSE06's valence-band top lies 1.16 eV below r²SCAN's, and its conduction-band bottom 0.47 eV above r²SCAN's, whose gap is 7.19 eV with the supercell's settings. Unless it is said below, a deep level stays put while those edges move, so its depth changes by that edge's shift.", "The formation energies and levels are from single points in our DFT code with r²SCAN, at the same k-point, on the structures that VASP relaxed: the perfect cell's and the defect's at charges of +3, +2, +1, 0 and −1. The elements' energies are our DFT code's too, as the chemical potentials are. The structures, the spins and the orbitals that decide which states count are VASP's. So are r²SCAN's own gap and band edges above.", "The level (+3/+1) takes more than one electron at once (negative U), and there the charge +2 lies 0.58 eV higher.", "At a charge of +3, it has 6 F at 1.79 to 1.84 Å, where Li had 6 F at 2.00 to 2.05 Å. At a charge of +1, it has 6 F at 2.14 to 2.21 Å, where Li had 6 F at 2.00 to 2.05 Å. At a charge of −1, it has 4 F at 1.91 to 2.24 Å, where Li had 6 F at 2.00 to 2.05 Å (of which 4 F are now 2.37 to 2.87 Å away), and lies 1.0 Å off the site, and one F atom has moved 1.0 Å towards the defect's site.", "At a charge of −1, but for the move of the conduction-band bottom to HSE06's, electrons are bound hardly more deeply than in the perfect crystal, if at all, and may lie on the host. So that charge isn't counted. Whether a charge more negative than +1 is stable isn't known, since that turns on an energy that this method can't give.", "These numbers aren't settled, and are only for information. With the Fermi level at the valence-band top, the formation energy came out at 3.70 eV at a charge of 0 and 9.45 eV at −1. Counted from the valence-band top, the runs put the level (+1/−1) at 6.53 eV.", "F₂ is taken as no richer than at 1000 K and 1 bar, and all else is at 0 K. With the Fermi level less than 3.61 eV above the valence-band top its energy is below zero, so it would form until it had pushed the Fermi level back.", "The size correction reaches 3.2 eV, so the energy at a charge of +3 and +2 is less sure. Only the nearest neighbours are listed, so longer bonds may be left out. HSE06 often makes so wide a gap too narrow, by a few tenths of an eV or, in the widest, by over 2 eV, so levels may lie further from one edge or both than is given, and one just inside the true gap may be missed. The edges' error also passes into the formation energies of charged states, and of those with a shallow or localised carrier."]}, "run_times": {"this_property": ["Our DFT code, r²SCAN single point (18 atoms, 75 k-points): 6 s on 4 vCPUs (AMD EPYC).", "Our DFT code, HSE06 single point with band energies (18 atoms, 32 k-points, bands at 1 k-point): 19 s on 16 vCPUs (Intel Xeon).", "Our DFT code, r²SCAN single point with band energies (18 atoms, 128 k-points, bands at 4 k-points): 16 s on 4 vCPUs (Intel Xeon).", "Our DFT code, r²SCAN DFPT Γ-point phonons, permittivity and Born charges with their ground state (18 atoms, 75 k-points, further k-points of its own for the field's response): 36 s on 16 vCPUs (AMD EPYC).", "pydefect, finite-size charge corrections, 23 runs: 2 to 4 s each on 4 vCPUs, summing to 57 s.", "Our DFT code, r²SCAN single point, 6 runs (90 atoms, 1 k-point): from 39 s to 1.7 min (spin-polarised, charged cell) on 4 vCPUs (Intel Xeon), summing to 6.4 min.", "Its runs, timed or not, include those on the perfect crystal, and any on an element, but not those behind its hull of competing phases."]}}